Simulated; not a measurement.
{"formula": "CaInGe", "space_group": "C2/m", "property": "optical response and colour of a metal", "method": {"name": "r²SCAN", "program": "dft", "known_error": "In our tests on 21 metals, its reflectance near 633 nm missed the measured one by 4 percentage points in the median, but by 19 to 28 in copper, TiN and AuAl₂, and in an earlier test by 38 in VN."}, "notes": ["The spectrum is that of independent particles, without local fields or spin–orbit coupling. The free electrons' damping isn't calculated, but taken as 0.1 eV. The transitions between bands are smeared by 0.1 eV, and their lifetimes, which would smooth peaks and dips, are left out.", "A reflectance is a flat surface's at normal incidence, and the colour is that of its mirror reflection in daylight. They and ε are means over polarisations. The film is free-standing and has that mean ε, and the sunlight is AM1.5G. The sphere is far smaller than the wavelength, and a value for a range is a mean over photon energy. The dip is the lowest clear local minimum from 390 to 750 nm, and its place is only rough.", "The lowest plasmon is taken as the first energy at which ε₁ rises through zero with an ε₂ under 2, or under 5 if that zero is sharp. The strongest peak of energy loss can lie far higher. Over 8 eV ε₁ often grazes zero, so the plasmon can be many eV wide, and another zero could have counted. Its energy hasn't been tested against measurement."], "caution": "The crystal's structure or ground state is in some doubt; see the notes after the results.", "values": {"unscreened_plasma_energy_of_free_electrons_eV": 3.49, "least_unscreened_plasma_energy_over_polarisations_eV": 2.34, "polarisation_of_plasmon_and_onset": "in the direction in which the crystal conducts best", "lowest_plasmon_eV": 12.72, "interband_onset_eV": null, "reflectance_percent": {"450 nm": 58, "550 nm": 57, "633 nm": 59, "650 nm": 58}, "permittivity_at_633_nm": {"ε1": 6.3, "ε2": 26}, "dip_in_reflectance": {"wavelength_nm": 500, "reflectance_percent": 54}, "interband_ε2": {"0.5 eV": 17, "0.75 eV": 17, "1 eV": 16, "1.25 eV": 24, "1.5 eV": 31, "2 eV": 27, "3 eV": 21, "5 eV": 5.5}, "colour_CIELAB": {"L*": 80, "a*": 3, "b*": 0, "C*": 3}, "sunlight_absorbed_by_an_opaque_piece_percent": 45, "daylight_through_a_10_nm_film_percent": 19, "width_of_hyperbolic_range_eV": 0.0, "absorption_of_a_small_sphere_in_water_um2_per_um3": {"400 to 700 nm": 10, "700 to 1350 nm": 3.3}, "mean_interband_ε2_from_800_to_2500_nm": 20}, "structure": {"cell": {"a": 11.231, "b": 4.329, "c": 7.353, "beta": 124.65}, "sites": [["Ca", "4i", 0.0672, 0, 0.3278], ["In", "4i", 0.3373, 0, 0.9267], ["Ge", "4i", 0.3394, 0, 0.3144]], "relaxed_in": "r²SCAN", "starting_structure": "a calculated one from the Alexandria database"}, "ground_state": {"method": "r²SCAN", "program": "dft", "energy_above_hull_meV_per_atom": 55, "magnetic_order": "none"}, "notes_on_the_results": {"notes": ["The free electrons' plasma energy is 3.49 eV (4.8 perpendicular to the bc plane, 2.8 along b and 2.3 along c). The plasmon is given for light polarised in the direction in which the crystal conducts best. That polarisation's ε₁ first rises through zero at 0.88 eV, but with an ε₂ of 23 that is too damped to count as a plasmon. The lowest zero that is sharp, or has little loss, is the plasmon at 12.72 eV.", "Up to 8 eV, the mean ε₂ of the transitions between bands has a local peak of 31 at 1.5 eV. For light polarised in the direction in which the crystal conducts best, the ε₂ of the transitions between bands is already over 1 at 0.3 eV, the lowest energy that is looked at, so no onset is given. A clear window, in which it stays under 1 just above the plasmon, is looked for only where the plasmon lies under 5 eV.", "At 633 nm, by axis, ε is −16 + 27i nearly perpendicular to the bc plane, 16 + 20i along b and 19 + 32i at 9° from c. Depending on the polarisation, the reflectance runs from 49 to 70%, a contrast of 21 points.", "The absorption of a small sphere of it in water has no strong, clear peak between 0.5 and 5 eV, but rises to 91 μm² per μm³ by 5 eV. The sphere's plasmon needs ε₁ near −3.5 and a small ε₂.", "From 1.54 eV to 3.02 eV, ε₁ is negative for one polarisation and positive for another, and that is the widest of several such stretches. But to count as hyperbolic it has to be larger in size than ε₂ in both, and no such range is 0.05 eV wide. Within that stretch it comes nearest at 2.04 eV, where ε is −15 + 23i nearly perpendicular to the bc plane and 14 + 22i along b.", "The remaining notes are on the crystal's structure and ground state.", "Another structure of this formula, one built by analogy with a form of CaGaGe, in space group P6_3/mmc, lies 6 meV per atom below the crystal."]}, "run_times": {"this_property": ["r²SCAN single point with independent-particle optics (6 atoms, 400 k-points, 200-point k-mesh for the optics, 90 bands, k·p interpolation between the k-points): 87 s on 4 vCPUs (AMD EPYC)."]}}